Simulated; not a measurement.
{"formula": "Sr2Mg2Sb3", "space_group": "C2/m", "property": "large polarons", "method": {"name": "r²SCAN+rVV10, by Fröhlich's model and Feynman's solution of it, from the band masses, the Born charges and the vibrations at Γ, with the response to a field in r²SCAN", "program": "dft", "known_error": "In our tests on six simple semiconductors and halides, the electrons' coupling lay within 20% of the value that follows from measurements in five (listed by Devreese, arXiv:cond-mat/0004497) and was half of it in CuCl (whose measured phonon we took from memory), and holes, edges of d or f bands and compounds of Pb, Bi or Po weren't tested."}, "notes": ["Spin–orbit coupling is left out. Where an edge is made of the levels of Sb, other than s levels, it can change that carrier's mass severalfold, and the other values change with the mass.", "Masses are in electron masses, at the polar phonons' energy from each band edge, and α is the Fröhlich coupling. The model leaves out short-range forces, which can trap a carrier whatever its α.", "Here k is in the reciprocal vectors of the cell that is given.", "The remaining notes are on the crystal's structure and ground state.", "Without spin–orbit coupling, a narrow gap in r²SCAN+rVV10 of a compound of Sb, Te, Hg or Tl can be too wide as well as too narrow."], "caution": "Some of these results are doubtful; see the notes after them.", "structure": {"cell": {"a": 17.389, "b": 4.718, "c": 13.083, "beta": 125.79}, "sites": [["Sr", "4i", 0.1091, 0, 0.4581], ["Sr", "4i", 0.233, 0, 0.832], ["Mg", "4i", 0.0859, 0, 0.1568], ["Mg", "4i", 0.4582, 0, 0.1834], ["Sb", "4i", 0.1197, 0, 0.9678], ["Sb", "4i", 0.3435, 0, 0.6894], ["Sb", "4i", 0.4179, 0, 0.3719]], "relaxed_in": "r²SCAN+rVV10", "starting_structure": "a calculated one from the Alexandria database"}, "values": {"electron_frohlich_coupling": 0.711, "electron_polaron_binding_meV": 15, "electron_polaron_mass_m_e": 0.51, "hole_frohlich_coupling": 0.81, "hole_polaron_binding_meV": 17, "hole_polaron_mass_m_e": 0.51, "mean_longitudinal_polar_phonon_meV": 21}, "ground_state": {"method": "r²SCAN+rVV10", "program": "dft", "energy_above_hull_meV_per_atom": 15, "magnetic_order": "none"}, "notes_on_the_results": {"notes": ["ε∞ is 9.72 and ε₀ is 15.5, and 1/ε∞ − 1/ε₀, as a mean over directions, is 0.0386. The longitudinal polar modes that screen most lie between 15 and 32 meV.", "Electrons, at the zone-boundary point k = (1, 0, −0.5): the conductivity mass is 0.43, and α uses ⟨√m⟩² = 0.51. Summed over the polar modes, α is 0.71, and with a mean phonon of 21 meV the length √(ħ/2mω) is 18.9 Å. The polaron is bound by 15.1 meV, and its mass is 0.51. With the band's anisotropy, the coupling adds to the polaron's mass, to first order, as α = 0.88 would in a round band. By direction and band, the masses run from about 0.25 to 2.7 or more, so one mass stands for them only roughly.", "Holes, at the zone-boundary point k = (1, 0, 0): the conductivity mass is 0.41, and α uses ⟨√m⟩² = 0.64. Summed over the polar modes, α is 0.81, and with a mean phonon of 21 meV the length √(ħ/2mω) is 17.0 Å. The polaron is bound by 16.8 meV, and its mass is 0.51. With the band's anisotropy, the coupling adds to the polaron's mass, to first order, as α = 1.21 would in a round band. By direction and band, the masses run from about 0.17 to 6.2 or more, so one mass stands for them only roughly.", "Each band within 0.12 eV of an edge is calculated out to 0.4 Å⁻¹ from it, and interpolated smoothly between the calculated directions. The conductivity mass is from the carriers' mean squared speed in those bands, by Boltzmann's weights. Their kT is set to two fifths of the phonons' energy, so that a parabolic band's current would be carried at that energy.", "For the coupling and the range of masses, a band is taken as a parabola in each direction, which understates α and the polaron's mass where it flattens further out. Where it doesn't reach the phonons' energy, the parabola is fitted where it comes nearest to that, and is rough. In the coupling, a split-off band counts by its Boltzmann factor at 300 K, or is left out if it's over 0.04 eV away and flat in some direction. A polaron's mass is the conductivity mass times the factor that Feynman's whole solution gives for the ellipsoid that best fits its band.", "With so narrow a calculated gap, ε∞ and a light band's mass can be far off, and the polarons' values with them."]}, "run_times": {"this_property": ["r²SCAN+rVV10 finite-difference Γ-point phonons with their ground state (14 atoms, 108 k-points): 15 s on one H100 GPU.", "r²SCAN DFPT permittivity and Born charges with their ground state (14 atoms, 108 k-points, further k-points of its own for the field's response): 97 s on 16 vCPUs (AMD EPYC).", "r²SCAN+rVV10 single point with band energies, 5 runs (14 atoms, 81 k-points): from 5 s (bands at 1 k-point) to 16 s (bands at 105 k-points) on 16 vCPUs, summing to 54 s.", "r²SCAN+rVV10 single point with band energies, 8 runs (14 atoms, 81 k-points, bands at 10 k-points): 21 to 74 s each on 4 vCPUs (Intel Xeon), summing to 5.8 min.", "Together these used 64 vCPU-minutes and 15 s of an H100."]}}